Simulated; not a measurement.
{"formula": "CaY4Pd5", "space_group": "P4/mmm", "property": "electric field gradients and quadrupole couplings", "method": {"name": "r²SCAN", "program": "our DFT code", "known_error": "In our tests on 74 crystals, 83 quadrupole couplings of various elements lay typically 10% from the measured ones, and within 25% four times in five, though small ones can be far off."}, "notes": ["The gradients are for atoms at rest. Vzz is the tensor's principal value of largest size. A coupling is the size of eQVzz/h, for the isotope's tabulated quadrupole moment Q (Stone, IAEA, INDC(NDS)-0833, 2021). A site's number counts its element's sites in the structure's order."], "caution": "Some of these results are doubtful; see the notes after them.", "structure": {"cell": {"a": 3.499, "c": 17.587}, "sites": [["Ca", "1a", 0, 0, 0], ["Y", "2g", 0, 0, 0.201], ["Y", "2g", 0, 0, 0.4006], ["Pd", "1d", 0.5, 0.5, 0.5], ["Pd", "2h", 0.5, 0.5, 0.1107], ["Pd", "2h", 0.5, 0.5, 0.3021]], "relaxed_in": "r²SCAN", "starting_structure": "a calculated one from the Alexandria database"}, "values": {"sites": {"Ca": {"Vzz_1e21_V_per_m2": -0.61, "asymmetry": 0.0, "Vzz_axis": "along c", "isotope": "43Ca", "quadrupole_coupling_size_MHz": 0.604, "highest_NQR_line_MHz": 0.129}, "Y1": {"Vzz_1e21_V_per_m2": 0.74, "asymmetry": 0.0}, "Y2": {"Vzz_1e21_V_per_m2": null}, "Pd1": {"Vzz_1e21_V_per_m2": null}, "Pd2": {"Vzz_1e21_V_per_m2": -0.78, "asymmetry": 0.0, "isotope": "105Pd", "quadrupole_coupling_size_MHz": 12.4, "highest_NQR_line_MHz": 3.71}, "Pd3": {"Vzz_1e21_V_per_m2": -0.43, "asymmetry": 0.0, "isotope": "105Pd", "quadrupole_coupling_size_MHz": 6.94, "highest_NQR_line_MHz": 2.08}}}, "ground_state": {"method": "r²SCAN", "program": "our DFT code", "energy_above_hull_meV_per_atom": 17, "magnetic_order": "none"}, "notes_on_the_results": {"notes": ["In 10²¹ V/m², Vzz comes out as +0.35 (asymmetry 0.00) at Y2 and +0.02 (asymmetry 0.00) at Pd1. That isn't given as a value, since it changes much with the k-points.", "At Ca, a coarser mesh of k-points changes the gradient by 8%.", "The gradient at Pd2 and Pd3 is what is left of large parts that cancel. In our repeats of gradients over 0.3 × 10²¹ V/m² that passed our other checks, our DFT code's and VASP's sizes differed by over a quarter at 3 of 36 sites of Pd and 12 of 55 of Pt.", "At Y1, Pd2 and Pd3, a coarser mesh of k-points may change the gradient by up to a quarter, or by 0.04 × 10²¹ V/m² where it is small."]}, "run_times": {"this_property": ["Our DFT code, r²SCAN single point with electric field gradients, 2 runs (10 atoms): 13 s (900 k-points) and 14 s (1,944 k-points) on 16 vCPUs (AMD EPYC)."]}}